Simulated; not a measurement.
{"formula": "ScTiIr2", "space_group": "P4/mmm", "property": "plasma frequency and Fermi velocity", "method": {"name": "r²SCAN", "program": "The DFT code and BoltzTraP2 26.3.1", "known_error": "In our tests on 28 metals, its plasma frequencies missed the measured ones by 13% in the median and were mostly too high, most of all in the magnets Fe and FeSn, at 1.7 and 2.6 times the measured."}, "notes": ["BoltzTraP2 interpolated the bands from 704 irreducible k-points. The sums over the Fermi surface are at 300 K, without spin–orbit coupling. The plasma frequency is Drude's, unscreened. All electrons are taken to have one mean free path λ, which isn't calculated. Correlations that make electrons heavier are left out."], "caution": "The crystal's structure or ground state is in some doubt; see the notes after the results.", "structure": {"cell": {"a": 4.551, "c": 3.038}, "sites": [["Sc", "1a", 0, 0, 0], ["Ti", "1c", 0.5, 0.5, 0], ["Ir", "2e", 0, 0.5, 0.5]], "relaxed_in": "r²SCAN", "starting_structure": "a calculated one from the Alexandria database"}, "values": {"plasma_frequency_eV": 5.43, "rms_fermi_velocity_1e5_m_per_s": 4.59, "resistivity_times_mean_free_path_1e-16_ohm_m2": 8.28, "lowest_plasma_frequency_eV": 3.78, "highest_plasma_frequency_eV": 6.09, "resistivity_times_mean_free_path_along_best_axis_1e-16_ohm_m2": 6.64, "resistivity_times_mean_free_path_along_worst_axis_1e-16_ohm_m2": 16.4}, "ground_state": {"method": "r²SCAN", "program": "dft", "energy_above_hull_meV_per_atom": 74, "magnetic_order": "none"}, "notes_on_the_results": {"notes": ["The plasma frequency is 6.09 eV in the ab plane and 3.78 along c, with a root mean square of 5.43. On their own k-mesh, these sums have 0.84 states per eV and atom at the Fermi level.", "The resistivity times λ is 6.64 × 10⁻¹⁶ Ω m² in the ab plane and 16.4 along c, with a harmonic mean of 8.28.", "The remaining notes are on the crystal's structure and ground state.", "Another structure of this formula, one from Alexandria in space group P4/mmm too but with its atoms arranged differently, lies 61 meV per atom below the crystal."]}, "run_times": {"this_property": ["r²SCAN single point with band energies, 5 runs (4 atoms, 648 k-points): from 9 s (bands at 120 k-points) to 15 s (bands at 704 k-points) on 4 vCPUs (AMD EPYC), summing to 55 s.", "BoltzTraP2, band interpolation and Boltzmann transport, 3 runs (4 atoms, 9 bands): from 8 s (120 irreducible k-points) to 13 s (704 irreducible k-points) on 4 vCPUs (Intel Xeon), summing to 32 s.", "Together these used 5.8 vCPU-minutes."]}}